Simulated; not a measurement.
{"formula": "Na3LiTh2Te6", "space_group": "C2/m", "property": "effective masses", "method": {"name": "r²SCAN+rVV10 without spin–orbit coupling or phonons, as the bare bands' conductivity masses, averaged over each edge's carriers at 300 K", "program": "The DFT code and BoltzTraP2 26.3.1", "known_error": "We have no test on the bands of thorium, whose masses depend strongly on the functional."}, "notes": ["A carrier's mass is the harmonic mean over directions.", "The distance to the next band is the least at one k-point, among the states within 0.1 eV of the edge.", "In reality an actinide's 5f bands are much changed by spin–orbit coupling and by correlation, which are left out, so the figures for any edge that is made of them are only a rough guide.", "Coordinates of k are in the reciprocal axes of the conventional cell.", "The remaining notes are on the crystal's structure and ground state.", "The gap in r²SCAN+rVV10 is typically 20 to 30% too narrow, by our tests.", "With spin–orbit coupling a gap in r²SCAN+rVV10 is usually too narrow, so it needn't be nearer the real one than the gap without."], "caution": "Some of these results are doubtful; see the notes after them.", "structure": {"cell": {"a": 7.774, "b": 13.458, "c": 7.817, "beta": 109.37}, "sites": [["Na", "2a", 0, 0, 0], ["Na", "4g", 0, 0.3335, 0], ["Li", "2d", 0, 0.5, 0.5], ["Th", "4h", 0, 0.1668, 0.5], ["Te", "4i", 0.2445, 0, 0.7397], ["Te", "8j", 0.2467, 0.3327, 0.738]], "relaxed_in": "r²SCAN+rVV10", "starting_structure": "a calculated one from the Alexandria database"}, "values": {"electron_mass_mₑ": 0.72, "electron_masses_by_direction_mₑ": {"at 4° from [101]": 0.55, "along b": 0.6, "at 3° from [10−1]": 1.4}, "electron_density_of_states_mass_mₑ": 1.0, "effective_density_of_conduction_states_at_300_K_per_cm3": 2.7e+19, "conduction_bottom_at": "zone-boundary point k = (0, 1, 0)", "distance_to_the_next_conduction_band_eV": 0.24, "hole_mass_mₑ": 1.3, "hole_masses_by_direction_mₑ": {"at 8° from [101]": 0.94, "along b": 1.6, "at 9° from [10−1]": 1.7}, "hole_density_of_states_mass_mₑ": 1.9, "effective_density_of_valence_states_at_300_K_per_cm3": 6.7e+19, "valence_top_at": "zone-boundary point k = (0, 1, 0)", "distance_to_the_next_valence_band_eV": 0.0}, "ground_state": {"method": "r²SCAN+rVV10", "program": "dft", "energy_above_hull_meV_per_atom": 6, "magnetic_order": "none"}, "notes_on_the_results": {"notes": ["With spin–orbit coupling the valence top is at Γ, so the holes' masses may differ from these."]}, "run_times": {"this_property": ["r²SCAN+rVV10 single point with band energies, 6 runs (12 atoms, 3×3×3 k-mesh): from 11 s (bands at 46 k-points) to 31 s (bands at 320 k-points) on 16 vCPUs (Intel Xeon), summing to 2.1 min.", "BoltzTraP2, band interpolation and Boltzmann transport (12 atoms, 8 bands, 645 irreducible k-points): 22 s on 4 vCPUs (AMD EPYC).", "Together these used 35 vCPU-minutes."]}}